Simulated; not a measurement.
{"material": "amorphous SiO₂/largely crystalline HfO₂ with an oxide layer of 50% Dy and 50% Ra, at 3.6×10¹⁴ cations/cm²", "family": "thinner and thicker dipole layers between amorphous silica and largely crystalline hafnia", "design": {"dopant": "Ra", "codopant": "Dy", "share": 50, "cations": 4}, "added_cations_1e14_per_cm2": {"Dy": 1.81, "Ra": 1.81}, "method": "Learned potentials made this structure. NEP89 quenched the two films, and PET-MAD relaxed them, and then, with every mass set to 25 u, melted the middle of the stack at 5000 K, held it at 3200 K for 4.5 ps, cooled it to 1400 K in 9 ps and then to 100 K, and relaxed it. r²SCAN in our DFT code at 500 eV (PAW, Γ point, dipole correction) then relaxed it for up to 12 steps, towards 0.12 eV/Å. Atoms tagged 0 stayed where the potentials put them, and those tagged 2 moved as one body. The undoped stacks' and crystalline oxides' values were calculated beforehand in our DFT code, with the same PAW files. A threshold shift is the vacuum step of a blank, which is the same stack with a layer of HfO₂, less this stack's. The learned potential is poor for open 4f shells, so it melted Y in place of Dy, and only the DFT relaxation tells the two apart. There Dy is trivalent, with its 4f electrons held in the core, so their levels are left out of the gap. The blank's layer has as many cations as this one. What HSE06 adds to the blank is taken from a blank with eight. No cell was tested for whether bonds still join the silica to the hafnia.", "check_against_measurements": "At this dose the method failed its check. With La, Al and Y, mean shifts from the blank were 0.165 V off, where predicting no shift gives 0.166, though the three came out in the measured order. From the stack with no layer, which wasn't the check's zero, they were 0.05 V off. The measured values were interpolated or scaled from other doses, and the other elements and quantities are unchecked at this one. Measured with Dy alone, in other stacks: about −0.25 V from a 1 nm cap, of which an unknown share reached the interface (Van Elshocht et al., Journal of Vacuum Science and Technology B 27, 209, 2009). No measured shift was compared for Ra.", "limits": "There is no silicon channel, gate metal or fixed charge, and the layer was put at the interface by hand. The potentials have no explicit long-range electrostatics. PET-MAD's energies favour large dipoles more than r²SCAN's do, so it probably exaggerates differences between layers. The slab's free faces can set its gap. The melt's height is fixed by an assumed volume for each oxide, which the added thickness mostly repeats.", "note": "This is one small glass. Its step scatters from glass to glass by 0.6 to 1.2 V, depending on the layer, so only the mean of many is a prediction. A state's shares are as our DFT code divides it among the atoms, and another division would give other shares.", "caution": "Some of these results are doubtful; see the notes after them.", "zero_of_the_shifts": "The blank only adds HfO₂ to HfO₂, which should shift nothing, yet its vacuum step lies 0.21 ± 0.05 V from that of the stack with no layer, for an unknown cause. So the zero of these shifts is unsure by about that much, and those from the blank were mostly more negative than the measured ones.", "threshold_shift_of_all_cells_V": {"mean": -0.518, "standard_error": 0.079, "cells": 128, "mean_from_the_stack_with_no_layer": -0.305}, "r2SCAN": {"vacuum_step_hafnia_less_silica_eV": -0.995, "slab_gap_eV": 4.053, "highest_filled_state_shares": {"O": 0.95, "Si": 0.0, "Hf": 0.05, "Ra": 0.0, "Dy": 0.0}, "lowest_empty_state_shares": {"O": 0.54, "Si": 0.02, "Hf": 0.36, "Ra": 0.04, "Dy": 0.04}, "threshold_shift_V": 0.481, "largest_force_left_eV_per_angstrom": 0.08, "dopants": {"Dy": {"effective_coordination_number": 5.24, "oxygen_bond_angstrom": 2.241, "share_of_its_oxygens_on_Si": 0.73, "share_of_its_oxygens_on_Hf": 0.55}, "Ra": {"effective_coordination_number": 5.11, "oxygen_bond_angstrom": 2.733, "share_of_its_oxygens_on_Si": 0.36, "share_of_its_oxygens_on_Hf": 0.73}}, "Si_O_Si_bridges": 42, "oxygens_on_one_Si": 12, "O_O_bonds": 0}, "structure_from_the_learned_potentials": {"cell_angstrom": [10.5, 10.5, 28.0], "elements": "O O O Si O O Si O O Si Si Si O O Si Si O Si O Si O Si Si Si O O Si O Si O O O Si Si O O Si O O Si O O Si O O O O O O O O O O Si O Si Si O O Si O O O O O O O O Si O O O O Hf Hf O O O O O O O O Hf Hf O O Hf O O O Hf O O O O Hf Hf O O O O Hf O Hf O O O Hf O Hf Hf O O O O O Hf Hf Hf O O O Hf Hf O O Hf O Hf O O O Hf O Hf O O O O Hf O Hf O O Ra O O O Dy O Ra Dy", "tags": "011011110011110001000010000011011101011110111101000011001110011110001010212112212221211212111111112222111222212212111221122122111222221121122211111111111", "positions_angstrom": [[9.99, 1.163, 5.235], [7.201, 1.523, 10.601], [7.074, 0.303, 13.8], [6.334, 0.602, 7.025], [10.126, 8.322, 9.221], [9.572, 5.168, 11.882], [8.716, 7.575, 15.458], [0.469, 9.727, 11.17], [8.33, 4.993, 7.728], [7.31, 4.896, 8.992], [0.235, 1.799, 9.151], [4.382, 8.621, 9.734], [8.214, 9.625, 10.581], [0.144, 2.99, 10.278], [10.016, 8.405, 7.616], [2.273, 7.023, 6.845], [2.165, 5.665, 5.947], [8.778, 6.468, 12.513], [5.89, 4.426, 8.311], [10.462, 2.546, 6.024], [2.137, 4.033, 8.016], [7.879, 7.685, 5.802], [3.089, 4.344, 12.057], [8.198, 4.75, 6.111], [9.816, 9.944, 7.115], [5.176, 10.099, 6.473], [4.969, 8.501, 6.695], [7.59, 0.715, 6.006], [6.288, 6.445, 10.777], [8.314, 4.039, 9.991], [8.616, 7.689, 7.239], [5.981, 4.865, 10.634], [9.866, 4.422, 10.443], [9.707, 8.845, 10.683], [2.608, 6.528, 8.37], [7.259, 6.503, 9.471], [9.007, 10.452, 5.79], [4.605, 4.12, 12.631], [2.807, 4.935, 10.559], [7.938, 0.494, 9.616], [2.734, 0.196, 11.884], [3.49, 7.952, 6.25], [6.394, 9.505, 14.431], [9.503, 7.75, 11.835], [9.437, 0.882, 9.346], [4.974, 1.619, 11.863], [8.546, 9.016, 5.038], [2.428, 5.116, 13.333], [6.987, 0.029, 8.39], [0.841, 7.789, 6.894], [8.214, 6.169, 5.268], [1.482, 3.083, 5.664], [4.964, 7.396, 10.735], [3.478, 1.514, 12.449], [6.249, 7.796, 5.957], [5.566, 3.624, 6.912], [1.986, 5.214, 9.163], [7.191, 6.625, 12.127], [1.554, 0.886, 9.493], [2.477, 4.132, 6.432], [10.492, 2.224, 7.607], [2.517, 2.787, 12.136], [5.022, 9.982, 10.184], [2.746, 8.924, 9.901], [5.051, 4.791, 15.812], [5.664, 2.043, 7.225], [4.088, 3.887, 6.284], [4.992, 8.235, 8.284], [1.91, 10.178, 10.562], [6.736, 4.058, 5.864], [0.396, 5.386, 9.584], [9.41, 3.754, 5.681], [3.564, 0.38, 20.948], [8.65, 0.401, 18.71], [2.151, 5.636, 21.433], [0.108, 4.124, 18.302], [4.717, 9.23, 19.068], [8.772, 2.138, 22.913], [8.774, 9.134, 22.914], [2.557, 7.232, 17.192], [1.036, 0.387, 21.148], [6.287, 3.888, 21.148], [0.714, 9.137, 22.96], [5.89, 9.534, 17.493], [10.068, 0.386, 22.54], [10.127, 8.27, 15.763], [1.742, 0.23, 17.393], [2.152, 9.136, 21.433], [5.389, 7.61, 17.101], [8.773, 5.638, 22.915], [2.236, 9.185, 15.408], [6.213, 5.657, 17.207], [4.374, 0.634, 17.367], [5.113, 5.715, 18.786], [5.193, 9.841, 15.502], [3.786, 1.464, 14.063], [3.917, 7.289, 18.846], [3.149, 0.354, 15.699], [8.816, 7.381, 20.956], [3.522, 9.134, 22.906], [8.816, 0.382, 20.957], [0.714, 2.137, 22.961], [1.191, 2.4, 17.525], [5.634, 8.741, 13.233], [1.018, 8.744, 17.176], [6.288, 0.389, 21.148], [3.563, 3.884, 20.95], [1.035, 3.886, 21.145], [4.816, 7.386, 22.535], [7.563, 4.117, 17.199], [7.404, 9.137, 21.441], [2.15, 2.137, 21.432], [7.459, 9.054, 19.152], [5.962, 2.137, 22.961], [7.931, 5.688, 19.249], [7.392, 0.304, 17.198], [7.659, 2.134, 19.355], [4.815, 0.385, 22.533], [10.068, 3.886, 22.539], [8.68, 3.771, 18.784], [2.169, 4.18, 16.695], [1.037, 7.386, 21.147], [6.289, 7.388, 21.15], [1.44, 5.592, 17.85], [4.816, 3.886, 22.534], [5.962, 5.636, 22.962], [7.393, 3.389, 13.129], [6.318, 3.186, 11.654], [0.074, 7.0, 18.078], [7.402, 2.138, 21.44], [3.521, 2.134, 22.903], [3.523, 5.638, 22.905], [0.716, 5.635, 22.96], [10.068, 7.386, 22.539], [1.963, 1.995, 15.67], [8.804, 7.507, 18.802], [3.565, 7.382, 20.948], [2.254, 2.038, 19.187], [9.919, 9.363, 18.377], [8.813, 3.885, 20.957], [7.403, 5.637, 21.442], [5.962, 9.139, 22.961], [3.182, 0.196, 18.934], [2.496, 5.789, 19.391], [9.784, 1.821, 17.808], [3.776, 7.267, 14.367], [8.846, 6.583, 14.146], [2.188, 8.972, 19.227], [7.48, 8.607, 15.208], [3.268, 3.71, 14.881], [8.109, 6.887, 16.854], [6.906, 2.411, 15.36], [6.274, 10.265, 11.78]]}, "structure_after_r2SCAN": {"cell_angstrom": [10.5, 10.5, 28.0], "elements": "O O O Si O O Si O O Si Si Si O O Si Si O Si O Si O Si Si Si O O Si O Si O O O Si Si O O Si O O Si O O Si O O O O O O O O O O Si O Si Si O O Si O O O O O O O O Si O O O O Hf Hf O O O O O O O O Hf Hf O O Hf O O O Hf O O O O Hf Hf O O O O Hf O Hf O O O Hf O Hf Hf O O O O O Hf Hf Hf O O O Hf Hf O O Hf O Hf O O O Hf O Hf O O O O Hf O Hf O O Ra O O O Dy O Ra Dy", "tags": "011011110011110001000010000011011101011110111101000011001110011110001010212112212221211212111111112222111222212212111221122122111222221121122211111111111", "positions_angstrom": [[9.99, 1.163, 5.235], [7.112, 1.454, 10.643], [6.838, 0.026, 13.889], [6.334, 0.602, 7.025], [10.104, 8.296, 9.222], [9.524, 5.13, 11.859], [8.333, 7.361, 15.463], [0.427, 9.678, 11.173], [8.33, 4.993, 7.728], [7.31, 4.896, 8.992], [0.207, 1.782, 9.153], [4.344, 8.62, 9.717], [8.192, 9.588, 10.589], [0.157, 2.984, 10.268], [10.016, 8.405, 7.616], [2.273, 7.023, 6.845], [2.165, 5.665, 5.947], [8.72, 6.412, 12.51], [5.89, 4.426, 8.311], [10.462, 2.546, 6.024], [2.137, 4.033, 8.016], [7.879, 7.685, 5.802], [2.985, 4.238, 12.051], [8.198, 4.75, 6.111], [9.816, 9.944, 7.115], [5.176, 10.099, 6.473], [4.969, 8.501, 6.695], [7.59, 0.715, 6.006], [6.261, 6.433, 10.758], [8.326, 4.002, 9.938], [8.616, 7.689, 7.239], [6.019, 4.841, 10.646], [9.85, 4.403, 10.414], [9.669, 8.789, 10.694], [2.608, 6.528, 8.37], [7.255, 6.498, 9.467], [9.007, 10.452, 5.79], [4.513, 4.085, 12.551], [2.726, 4.888, 10.564], [7.898, 0.475, 9.652], [2.678, 0.102, 11.876], [3.49, 7.952, 6.25], [5.996, 9.278, 14.42], [9.487, 7.695, 11.857], [9.382, 0.911, 9.37], [4.944, 1.482, 12.055], [8.546, 9.016, 5.038], [2.243, 4.924, 13.33], [6.987, 0.029, 8.39], [0.841, 7.789, 6.894], [8.214, 6.169, 5.268], [1.482, 3.083, 5.664], [4.952, 7.394, 10.684], [3.401, 1.398, 12.503], [6.249, 7.796, 5.957], [5.566, 3.624, 6.912], [1.959, 5.213, 9.156], [7.153, 6.672, 12.104], [1.505, 0.834, 9.481], [2.477, 4.132, 6.432], [10.492, 2.224, 7.607], [2.478, 2.662, 12.068], [4.937, 10.008, 10.152], [2.698, 8.877, 9.869], [4.607, 4.634, 15.852], [5.664, 2.043, 7.225], [4.088, 3.887, 6.284], [4.992, 8.235, 8.284], [1.863, 10.124, 10.545], [6.736, 4.058, 5.864], [0.362, 5.385, 9.548], [9.41, 3.754, 5.681], [3.084, 0.163, 20.972], [8.197, 0.192, 18.716], [1.672, 5.419, 21.457], [-0.347, 3.917, 18.327], [4.238, 9.012, 19.089], [8.292, 1.921, 22.936], [8.294, 8.917, 22.938], [2.118, 7.015, 17.218], [0.556, 0.17, 21.172], [5.808, 3.671, 21.172], [0.235, 8.92, 22.984], [5.438, 9.331, 17.521], [9.588, 0.169, 22.564], [9.658, 8.182, 15.838], [1.304, 0.048, 17.418], [1.673, 8.919, 21.457], [4.981, 7.397, 17.149], [8.293, 5.421, 22.939], [1.839, 9.01, 15.47], [5.777, 5.437, 17.252], [3.945, 0.423, 17.395], [4.642, 5.486, 18.813], [4.81, 9.612, 15.513], [3.5, 1.357, 14.144], [3.463, 7.065, 18.871], [2.75, 0.178, 15.716], [8.336, 7.164, 20.979], [3.042, 8.917, 22.93], [8.336, 0.165, 20.981], [0.234, 1.92, 22.985], [0.736, 2.199, 17.532], [5.207, 8.669, 13.16], [0.596, 8.563, 17.218], [5.808, 0.172, 21.171], [3.083, 3.667, 20.974], [0.555, 3.669, 21.169], [4.336, 7.169, 22.558], [7.086, 3.875, 17.258], [6.924, 8.921, 21.464], [1.671, 1.921, 21.456], [6.995, 8.843, 19.173], [5.482, 1.92, 22.985], [7.463, 5.485, 19.268], [6.97, 0.056, 17.189], [7.21, 1.91, 19.386], [4.335, 0.169, 22.557], [9.588, 3.669, 22.563], [8.225, 3.553, 18.811], [1.697, 3.977, 16.696], [0.558, 7.169, 21.171], [5.809, 7.171, 21.173], [0.981, 5.387, 17.866], [4.336, 3.669, 22.558], [5.483, 5.419, 22.986], [7.288, 3.305, 13.118], [6.193, 3.118, 11.675], [-0.367, 6.811, 18.112], [6.923, 1.921, 21.463], [3.041, 1.918, 22.927], [3.043, 5.421, 22.928], [0.236, 5.418, 22.983], [9.588, 7.169, 22.563], [1.547, 1.79, 15.683], [8.357, 7.302, 18.815], [3.085, 7.165, 20.972], [1.765, 1.83, 19.214], [9.478, 9.165, 18.444], [8.333, 3.668, 20.981], [6.923, 5.42, 21.465], [5.482, 8.922, 22.985], [2.723, -0.006, 18.953], [2.021, 5.572, 19.416], [9.315, 1.622, 17.801], [3.454, 7.105, 14.493], [8.716, 6.422, 14.148], [1.718, 8.773, 19.25], [7.001, 8.218, 15.11], [2.883, 3.522, 14.943], [7.73, 6.632, 16.842], [6.74, 2.178, 15.332], [6.197, 10.118, 11.792]]}, "notes_on_the_results": {"known_limit": "Where our DFT code holds a lanthanide's 4f shell in the core, it uses pslibrary's PAW files with an added f projector. That projector was set by agreement with VASP, so a repeat in VASP isn't wholly independent. "}, "run_times": ["melt and quench of 2 cells with the learned potential PET-MAD, 64 runs (153 atoms): 2,595 to 5,361 s each on 4 vCPUs (AMD EPYC, Intel Xeon).", "r²SCAN relaxation in our DFT code, 128 runs (153 atoms): 208 to 2,687 s each on 16 vCPUs (AMD EPYC, Intel Xeon).", "HSE06 single point in our DFT code, 4 runs (153 atoms): 413 to 945 s each on 16 vCPUs (AMD EPYC, Intel Xeon)."]}